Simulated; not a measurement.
{"formula": "Zr5Sb3", "space_group": "Pnma", "property": "electric field gradients and quadrupole couplings", "method": {"name": "r²SCAN", "program": "dft", "known_error": "In our tests on 74 crystals, 83 quadrupole couplings of various elements lay typically 10% from the measured ones, and within 25% four times in five, though small ones can be far off."}, "notes": ["The gradients are for atoms at rest. Vzz is the tensor's principal value of largest size. A coupling is the size of eQVzz/h, for the isotope's tabulated quadrupole moment Q (Stone, IAEA, INDC(NDS)-0833, 2021). A site's number counts its element's sites in the structure's order.", "Spin–orbit coupling is left out, which can move the gradients at and beside Sb. In our tests it moved some heavy elements' by next to nothing, and Bi's in Bi₂Se₃ by over half."], "caution": "Some of these results are doubtful; see the notes after them.", "structure": {"cell": {"a": 10.848, "b": 8.837, "c": 7.609}, "sites": [["Zr", "4c", 0.0037, 0.25, 0.0276], ["Zr", "4c", 0.2342, 0.25, 0.3187], ["Zr", "4c", 0.2892, 0.25, 0.8297], ["Zr", "8d", 0.0539, 0.0558, 0.6996], ["Sb", "4c", 0.4761, 0.25, 0.0893], ["Sb", "8d", 0.1779, 0.5084, 0.0664]], "relaxed_in": "r²SCAN", "starting_structure": "a calculated one from the Materials Project"}, "values": {"sites": {"Zr1": {"Vzz_1e21_V_per_m2": -7.46, "asymmetry": 0.68, "isotope": "91Zr", "quadrupole_coupling_size_MHz": 31.8, "highest_NQR_line_MHz": 8.86}, "Zr2": {"Vzz_1e21_V_per_m2": -6.34, "asymmetry": 0.66, "isotope": "91Zr", "quadrupole_coupling_size_MHz": 27.0, "highest_NQR_line_MHz": 7.55}, "Zr3": {"Vzz_1e21_V_per_m2": -11.9, "asymmetry": 0.37, "isotope": "91Zr", "quadrupole_coupling_size_MHz": 50.8, "highest_NQR_line_MHz": 14.9}, "Zr4": {"Vzz_1e21_V_per_m2": -6.35, "asymmetry": 0.86, "isotope": "91Zr", "quadrupole_coupling_size_MHz": 27.0, "highest_NQR_line_MHz": 7.31}, "Sb1": {"Vzz_1e21_V_per_m2": 6.49, "asymmetry": 0.27, "Vzz_axis": "towards a neighbouring Zr", "isotope": "121Sb", "quadrupole_coupling_size_MHz": 85.2, "highest_NQR_line_MHz": 25.2}, "Sb2": {"Vzz_1e21_V_per_m2": -4.81, "asymmetry": 0.31, "Vzz_axis": "at 58° to its shortest bond (to Zr)", "isotope": "121Sb", "quadrupole_coupling_size_MHz": 63.2, "highest_NQR_line_MHz": 18.6}}}, "ground_state": {"method": "r²SCAN", "program": "dft", "energy_above_hull_meV_per_atom": 12, "magnetic_order": "none"}, "notes_on_the_results": {"notes": ["By Löwdin's projections, Sb1's p orbital along the axis of Vzz holds 1.23 electrons, and the two across it 1.25 each on average; Sb2's p orbital along the axis of Vzz holds 1.27 electrons, and the two across it 1.24 each on average. These counts move charge from anions to cations, so they compare only between sites with like neighbours, and to about 0.03 electron. In our tests an imbalance of under 0.2 electron followed the gradient poorly.", "At Zr1, Zr2, Zr3 and Zr4, a coarser mesh of k-points may change the gradient by up to a quarter, or by 0.04 × 10²¹ V/m² where it is small.", "Where the asymmetry is near 1, Vzz's sign and axis say little."]}, "run_times": {"this_property": ["r²SCAN single point with electric field gradients, 2 runs (32 atoms): 15 s (72 k-points) and 38 s (144 k-points) on 16 vCPUs (AMD EPYC).", "r²SCAN single point (32 atoms, 120 k-points): 52 s on 16 vCPUs (AMD EPYC).", "Together these used 28 vCPU-minutes."]}}